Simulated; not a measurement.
{"formula": "RbHB2P2O9", "space_group": "P2_1/c", "property": "relaxed structure and formation energy", "method": {"name": "r²SCAN", "program": "dft", "known_error": "On oxides and halides in our tests, it missed measured formation enthalpies by 0.07 eV per atom and volumes by 1% on average. Its competing phases and elements may have used any of our builds. Put on one zero, their energies agreed within 0.13 meV per atom in nine of ten, but about one magnetic run in fifty ended in another state."}, "notes": ["A learned potential took the relaxation's first steps, and DFT finished it. No distortion of lower symmetry was looked for, except any that an order of spins or orbitals brings, so the crystal may be unstable against one.", "The hull is built from a list of measured and predicted phases of these elements, in the same method. Most of those were relaxed by a learned potential and then loosely by DFT, which in a few left the potential's cell as it was.", "A label such as B1 counts that element's sites, in the structure's order.", "Our list of phases has no other structure of this formula, so none was compared.", "The gap in r²SCAN is typically 20 to 30% too narrow, by our tests."], "structure": {"cell": {"a": 6.767, "b": 12.22, "c": 8.82, "beta": 97.46}, "sites": [["Rb", "4e", 0.2329, 0.1184, 0.1871], ["H", "4e", 0.2764, 0.5235, 0.4129], ["B", "4e", 0.1146, 0.6353, 0.9669], ["B", "4e", 0.4335, 0.6355, 0.8601], ["P", "4e", 0.2081, 0.036, 0.6797], ["P", "4e", 0.3753, 0.7103, 0.5578], ["O", "4e", 0.0971, 0.1358, 0.6046], ["O", "4e", 0.1189, 0.5721, 0.1151], ["O", "4e", 0.1568, 0.7501, 0.5131], ["O", "4e", 0.1837, 0.0358, 0.8514], ["O", "4e", 0.2422, 0.5915, 0.8683], ["O", "4e", 0.4024, 0.5987, 0.4953], ["O", "4e", 0.4282, 0.0432, 0.6567], ["O", "4e", 0.4393, 0.7155, 0.7321], ["O", "4e", 0.4893, 0.2001, 0.5018]], "relaxed_in": "r²SCAN", "before_relaxation": {"source": "a calculated one from the Materials Project", "space_group": "P2_1/c", "cell": {"a": 6.864, "b": 12.307, "c": 8.947, "beta": 97.61}, "sites": [["Rb", "4e", 0.2275, 0.1205, 0.1897], ["H", "4e", 0.2778, 0.5199, 0.4114], ["B", "4e", 0.1164, 0.6356, 0.9692], ["B", "4e", 0.4319, 0.6379, 0.8604], ["P", "4e", 0.2102, 0.0382, 0.6772], ["P", "4e", 0.3726, 0.7081, 0.5575], ["O", "4e", 0.0957, 0.1362, 0.6001], ["O", "4e", 0.1237, 0.5716, 0.1167], ["O", "4e", 0.156, 0.7496, 0.5149], ["O", "4e", 0.1888, 0.0409, 0.8483], ["O", "4e", 0.2426, 0.5932, 0.8701], ["O", "4e", 0.3951, 0.5951, 0.4969], ["O", "4e", 0.4283, 0.0459, 0.6525], ["O", "4e", 0.4378, 0.7153, 0.7305], ["O", "4e", 0.4906, 0.2047, 0.5045]]}}, "values": {"formation_energy_eV_per_atom": -2.366, "energy_above_hull_meV_per_atom": 0, "cohesive_energy_eV_per_atom": 5.55, "band_gap_eV": 6.63, "gap_is_direct": true, "least_direct_gap_eV": 6.63, "density_g_per_cm3": 2.88, "volume_Å3_per_atom": 12.05, "magnetic_order": "none", "dimensions_of_bonding": 3, "is_polar": false, "nearest_neighbours_Å": {"H–O": 1.06, "B–O": 1.41, "P–O": 1.49, "Rb–O": 3.02}, "neighbours": {"Rb": "12 O at 3.02 to 3.42 Å [1 more O at 3.91 Å]", "H": "2 O at 1.06 and 1.39 Å (178° apart)", "B1 and B2": "4 O at 1.41 to 1.52 Å", "P1 and P2": "4 O at 1.49 to 1.56 Å", "O1, O2, O3, O7 and O8": "1 B at 1.48 to 1.52 Å, 1 P at 1.53 to 1.56 Å (B–O–P 121 to 136°) and 1 Rb at 3.02 to 3.38 Å", "O4": "1 H at 1.06 Å, 1 P at 1.54 Å and 2 Rb at 3.11 and 3.37 Å", "O5": "2 B at 1.41 Å (122° apart) and 1 Rb at 3.02 Å", "O6": "1 H at 1.39 Å, 1 P at 1.49 Å and 2 Rb at 3.13 and 3.42 Å", "O9": "1 B at 1.49 Å, 1 P at 1.56 Å (B–O–P 119°) and 2 Rb at 3.23 and 3.37 Å"}, "shortest_distances_of_other_pairs_Å": {"Rb–B": 3.64, "Rb–P": 3.8}, "lowest_mixture_of_other_formulas": [{"formula": "Rb3H2B2P3O13", "space_group": "P2_1/c", "share_of_atoms": 0.484, "formation_energy_eV_per_atom": -2.333}, {"formula": "BPO4", "space_group": "I-4", "share_of_atoms": 0.421, "formation_energy_eV_per_atom": -2.48, "structure_is_from": "the Materials Project"}, {"formula": "RbB5O7(OH)2·H2O", "space_group": "P2_1/c", "share_of_atoms": 0.07, "formation_energy_eV_per_atom": -2.145, "structure_is_by_analogy": true}, {"formula": "H3BO3", "space_group": "P3_2", "share_of_atoms": 0.025, "formation_energy_eV_per_atom": -1.61, "structure_is_from": "the Materials Project"}], "energy_above_that_mixture_meV_per_atom": -2}, "measured": ["Measured on RbB2P2O8(OH) (monoclinic): density 2.887 g/cm³ (calculated from X-ray cell)."], "notes_on_the_results": {"notes": ["Through its 4 O, each B shares corners with 1 B (B–O–B 122°) and 3 P. Through its 4 O, each P shares corners with 3 B. That count leaves out Rb.", "The formation energy is relative to bcc Rb, H₂ molecules, α-rhombohedral B, black P (measured enthalpies usually start from red P or else from white P, which lies higher) and O₂ molecules.", "The relaxed crystal is itself among the listed phases, one from the Materials Project, and the Materials Project or the COD lists a sample in its space group.", "No moments survive from a start with parallel spins.", "The band gap is direct, at Γ. The valence bands are as high at the zone-boundary point k = (0, 0.5, 0), to within 0.01 eV. Here k is in the reciprocal axes of the conventional cell."]}, "run_times": {"relaxation_and_ground_state": ["The learned potential PET-MAD, first guess at the structure, which DFT may not use (60 atoms): 14 s on 4 vCPUs (Intel Xeon).", "r²SCAN single point, 2 runs (60 atoms): 17 s (60 k-points) and 21 s (20 k-points, spin-polarised) on 16 vCPUs (AMD EPYC).", "r²SCAN relaxation (60 atoms, 20 k-points, 7 steps): 30 s on 16 vCPUs (AMD EPYC).", "r²SCAN single point with band energies, 2 runs (60 atoms, 20 k-points): 20 s (bands at 21 k-points) and 42 s (bands at 63 k-points) on 16 vCPUs (AMD EPYC).", "Together these used 36 vCPU-minutes."]}}